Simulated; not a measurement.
{"formula": "Ti3Co2Zn", "space_group": "P4/mmm", "property": "magnetic ground state among collinear orders", "method": {"name": "r²SCAN", "program": "dft", "known_error": "On metals of V to Ni other than oxides and halides in our tests, it told rightly whether a magnet has a net moment or is an antiferromagnet in 82 of 96, made strong magnets' net moments 14% too large on average, and gave moments to 13 of 22 that have no magnetic order. Its competing phases and elements may have used any of our builds. Put on one zero, their energies agreed within 0.13 meV per atom in nine of ten, but about one magnetic run in fifty ended in another state."}, "notes": ["The moments are spins alone, and a site's is that within a sphere whose radius is about 0.4 of its atom's shortest bond.", "A label such as Ti1 counts that element's sites, in the structure's order.", "r²SCAN puts the magnetic metals Cr, Fe and Co too low in energy beside many of their compounds, so one that has been made can seem unstable, most of all where that element is among its competing phases.", "Plain r²SCAN's moments in the antiferromagnetic metals that we tested were about right where the measured ones are large, but 1 to 2 μB too high where those are about 2 μB or less. Plain r²SCAN also gives moments, small or large, to many metals that have no magnetic order."], "caution": "Some of these results are doubtful; see the notes after them.", "values": {"magnetic_order": "antiferromagnetic", "kind_of_order_is_decided_in_this_method": true, "net_moment_μB_per_formula_unit": 0.0, "site_moments_μB": {"Ti1": [0.32, -0.32], "Ti2": [0.17, -0.17], "Co": [1.44, -1.44]}, "list_of_orders": [{"order": "the ground state's order (spins opposed in none of the Co–Co pairs at 3.01 Å and all at 6.22 Å)", "energy_meV_per_magnetic_atom": -5.7}, {"order": "parallel spins", "energy_meV_per_magnetic_atom": 0}, {"order": "spins opposed in 1/5 of the Co–Co pairs at 3.01 Å and all at 6.22 Å", "energy_meV_per_magnetic_atom": 55}, {"order": "spins opposed in 2/5 of the Co–Co pairs at 3.01 Å and none at 6.22 Å", "energy_meV_per_magnetic_atom": 56}, {"order": "spins opposed in all of the Co–Co pairs at 3.01 Å and all at 6.22 Å", "energy_meV_per_magnetic_atom": 124}]}, "structure": {"cell": {"a": 3.001, "c": 9.326}, "sites": [["Ti", "1a", 0, 0, 0], ["Ti", "2g", 0, 0, 0.3197], ["Co", "2h", 0.5, 0.5, 0.1622], ["Zn", "1d", 0.5, 0.5, 0.5]], "relaxed_in": "r²SCAN", "starting_structure": "a calculated one from the Alexandria database"}, "ground_state": {"method": "r²SCAN", "program": "dft", "energy_above_hull_meV_per_atom": 26}, "notes_on_the_results": {"notes": ["By their coarse meshes of k-points, the list's energies can be several meV off.", "Spins are parallel out to 6.00 Å, and opposed in all of the Co–Co pairs at 6.30 Å and in none at 6.71 Å. The spins form (001) layers 3.0 to 6.3 Å apart, two up and two down.", "This is the lowest state found from 15 collinear starts. The list's distances and energies, per Co, are from rougher runs with fewer k-points, on the structure relaxed from parallel spins. With the two compared states relaxed and with the full k-points, this state lies 9.5 meV per Co below parallel spins. The list leaves out further states, from +57 up."]}}